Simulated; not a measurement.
{"formula": "MoCoZn2", "space_group": "P4mm", "property": "plasma frequency and Fermi velocity", "method": {"name": "r²SCAN", "program": "The DFT code and BoltzTraP2 26.3.1", "known_error": "In our tests on 28 metals, its plasma frequencies missed the measured ones by 13% in the median and were mostly too high, most of all in the magnets Fe and FeSn, at 1.7 and 2.6 times the measured."}, "notes": ["BoltzTraP2 interpolated the bands from 192 irreducible k-points. The sums over the Fermi surface are at 300 K, without spin–orbit coupling. The plasma frequency is Drude's, unscreened. All electrons are taken to have one mean free path λ, which isn't calculated. Correlations that make electrons heavier are left out.", "These are the figures of the magnetic order that is given, and can change much with that order.", "The remaining notes are on the crystal's structure and ground state.", "r²SCAN puts the magnetic metals Cr, Fe and Co too low in energy beside many of their compounds, so one that has been made can seem unstable, most of all where that element is among its competing phases.", "r²SCAN can give a metal moments that are too large, or that the real one lacks, and can choose the wrong order."], "structure": {"cell": {"a": 2.772, "c": 6.941}, "sites": [["Mo", "1a", 0, 0, 0], ["Co", "1b", 0.5, 0.5, 0.2371], ["Zn", "1a", 0, 0, 0.4634], ["Zn", "1b", 0.5, 0.5, 0.7196]], "relaxed_in": "r²SCAN", "starting_structure": "a calculated one from the Alexandria database"}, "values": {"plasma_frequency_eV": 4.57, "rms_fermi_velocity_1e5_m_per_s": 6.03, "resistivity_times_mean_free_path_1e-16_ohm_m2": 14.7, "lowest_plasma_frequency_eV": 3.33, "highest_plasma_frequency_eV": 5.08, "resistivity_times_mean_free_path_along_best_axis_1e-16_ohm_m2": 11.8, "resistivity_times_mean_free_path_along_worst_axis_1e-16_ohm_m2": 28.6}, "ground_state": {"method": "r²SCAN", "program": "dft", "energy_above_hull_meV_per_atom": 67, "magnetic_order": "antiferromagnetic"}, "notes_on_the_results": {"notes": ["The plasma frequency is 5.08 eV in the ab plane and 3.33 along c, with a root mean square of 4.57. On their own k-mesh, these sums have 0.29 states per eV and atom at the Fermi level.", "The resistivity times λ is 11.8 × 10⁻¹⁶ Ω m² in the ab plane and 28.6 along c, with a harmonic mean of 14.7."]}, "run_times": {"this_property": ["r²SCAN single point with band energies, 3 runs (8 atoms, 1,944 k-points, spin-polarised): from 34 s (bands at 84 k-points) to 55 s (bands at 320 k-points) on 16 vCPUs (Intel Xeon), summing to 2.1 min.", "BoltzTraP2, band interpolation and Boltzmann transport, 2 runs (8 atoms, 10 bands): 9 s (84 irreducible k-points) and 9 s (192 irreducible k-points) on 4 vCPUs (Intel Xeon).", "Together these used 35 vCPU-minutes."]}}